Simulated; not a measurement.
{"formula": "Ce4N2Te3", "space_group": "Pnma", "property": "relaxed structure and formation energy", "method": {"name": "r²SCAN+rVV10", "program": "dft", "known_error": "On compounds with a large volume per atom in our tests, it missed measured formation enthalpies by 0.06 eV per atom and volumes by 1.7% on average. Its competing phases and elements may have used any of our builds. Put on one zero, their energies agreed within 0.13 meV per atom in nine of ten, but about one magnetic run in fifty ended in another state."}, "notes": ["The hull is built from a list of measured and predicted phases of these elements, in the same method. Most of those were relaxed by a learned potential and then loosely by DFT, which in a few left the potential's cell as it was.", "A label such as Ce1 counts that element's sites, in the structure's order.", "The formation energy is relative to fcc Ce, N₂ molecules and trigonal Te.", "r²SCAN leaves the 4f electron of trivalent Ce at the Fermi level, which can make an insulator a metal. A partly filled 4f shell has several states in r²SCAN, and a calculation can end in one that is up to 0.1 eV per atom above the lowest.", "Beside the open 4f shell of trivalent Ce, Eu or Yb, the gap in r²SCAN+rVV10 usually opens at the 4f levels, and was 4 to 8 times too narrow in our tests on five oxides.", "r²SCAN+rVV10 can choose the wrong magnetic order, or give one to a crystal that really has none.", "The moment on Ce is the spin alone, without the orbital moment, which opposes the spin and is usually larger."], "caution": "Some of these results are doubtful; see the notes after them.", "structure": {"cell": {"a": 7.359, "b": 11.606, "c": 11.504}, "sites": [["Ce", "4c", 0.0835, 0.25, 0.1597], ["Ce", "4c", 0.22, 0.25, 0.529], ["Ce", "8d", 0.1499, 0.0518, 0.8922], ["N", "8d", 0.057, 0.6219, 0.9662], ["Te", "4c", 0.419, 0.25, 0.7686], ["Te", "8d", 0.0726, 0.5762, 0.6364]], "relaxed_in": "r²SCAN+rVV10", "before_relaxation": {"source": "a calculated one from the Materials Project", "space_group": "Pnma", "cell": {"a": 7.422, "b": 11.717, "c": 11.529}, "sites": [["Ce", "4c", 0.0859, 0.25, 0.1582], ["Ce", "4c", 0.2244, 0.25, 0.5295], ["Ce", "8d", 0.1491, 0.0502, 0.8919], ["N", "8d", 0.0548, 0.6217, 0.9669], ["Te", "4c", 0.4186, 0.25, 0.7708], ["Te", "8d", 0.0699, 0.578, 0.6367]]}}, "values": {"formation_energy_eV_per_atom": -1.822, "energy_above_hull_meV_per_atom": 0, "cohesive_energy_eV_per_atom": 5.65, "band_gap_eV": 0.24, "gap_is_direct": false, "least_direct_gap_eV": 0.26, "density_g_per_cm3": 6.57, "volume_Å3_per_atom": 27.29, "magnetic_order": "ferromagnetic", "kind_of_order_is_decided_in_this_method": false, "net_moment_μB_per_formula_unit": 4.0, "dimensions_of_bonding": 3, "is_polar": false, "nearest_neighbours_Å": {"Ce–N": 2.29, "Ce–Te": 3.12}, "neighbours": {"Ce1": "2 N at 2.32 Å (80° apart) and 4 Te (2 at 3.25 and 2 at 3.30 Å) [CeN₂Te₄ trigonal prism]", "Ce2": "2 N at 2.33 Å (79° apart), 6 Te (4 at 3.12 to 3.51 and 2 at 4.13 Å) and 5 Ce (1 at 3.44, 2 at 3.96 and 2 at 4.01 Å)", "Ce3": "2 N at 2.29 and 2.37 Å (82° apart) and 5 Te at 3.34 to 3.48 Å", "N": "4 Ce at 2.29 to 2.37 Å", "Te1": "6 Ce at 3.12 to 3.41 Å", "Te2": "7 Ce (6 at 3.25 to 3.51 and 1 at 4.13 Å)"}, "lowest_mixture_of_other_formulas": [{"formula": "Ce3N2Te2", "space_group": "Pnma", "share_of_atoms": 0.778, "formation_energy_eV_per_atom": -1.817, "structure_is_by_analogy": true}, {"formula": "CeTe", "space_group": "Fm-3m", "share_of_atoms": 0.222, "formation_energy_eV_per_atom": -1.684, "structure_is_from": "the Materials Project"}], "energy_above_that_mixture_meV_per_atom": -35}, "notes_on_the_results": {"notes": ["DFT reaches this structure both by itself and after a learned potential has taken the relaxation's first steps. No distortion of lower symmetry was looked for, except any that an order of spins or orbitals brings, so the crystal may be unstable against one.", "The lowest orders that were compared lie within 1 meV per magnetic atom of each other, so in this method the crystal would order only below about 10 K, if at all, unless other pairs of spins couple more strongly.", "Through its 2 N and 4 Te, Ce1 shares edges with 11 Ce, and corners with 8 Ce (Ce–Te–Ce 113 to 167°). Through its 2 N and 6 Te, Ce2 shares faces with 6 Ce, edges with 7 Ce, and corners with 8 Ce. Through its 2 N and 5 Te, Ce3 shares faces with 3 Ce, edges with 9 Ce, and corners with 7 Ce.", "Learned potentials relaxed some other structures of this formula and put them higher, and DFT didn't calculate them, so one may still be lower. The nearest are in space groups C2/c and Pnna, and are estimated to lie about 25 and 30 meV per atom higher.", "The relaxed crystal is itself among the listed phases, one from the Materials Project, and the Materials Project or the COD lists a sample in its space group.", "The magnetic order is undecided, since the lowest states are too close to rank with confidence.", "The band gap is indirect, from a point near k = (0, 0, 0.29) to a point near k = (0.33, 0, 0). Both edges of the gap belong to the majority spin. The least direct gap within one spin lies at a point near k = (0.32, 0, 0). The calculation leaves out spin–orbit coupling, which may narrow or close its gap. In our tests on 257 tellurides, it took 0.2 eV off the gap in the median, and up to 0.6. Here k is in the reciprocal axes of the conventional cell.", "A further run with spin–orbit coupling didn't finish."]}, "run_times": {"relaxation_and_ground_state": ["The learned potential PET-MAD, first guess at the structure, which DFT may not use (36 atoms): 11 s on 4 vCPUs (Intel Xeon).", "r²SCAN+rVV10 single point, 62 runs (36 atoms, spin-polarised): from 6.7 min to 1.7 h (both of those: 24 k-points, light settings) on 16 vCPUs, summing to 44 h.", "r²SCAN+rVV10 single point, 9 runs (spin-polarised): from 35 min (36 atoms, 24 k-points, light settings) to 4.9 h (72 atoms, 12 k-points, light settings) on 32 vCPUs, summing to 14 h.", "r²SCAN+rVV10 relaxation, 2 runs (36 atoms, spin-polarised): 40 min (54 k-points, 7 steps) and 67 min (12 k-points, 5 steps) on 16 vCPUs (AMD EPYC).", "r²SCAN+rVV10 relaxation, 4 runs (36 atoms, 54 k-points, spin-polarised): from 89 min (4 steps) to 2.6 h (6 steps) on 32 vCPUs (AMD EPYC), summing to 8.7 h.", "r²SCAN+rVV10 single point, with its SCF unconverged, 24 runs (spin-polarised): from 6.9 min (36 atoms, 24 k-points, light settings) to 46 min (72 atoms, 12 k-points, light settings) on 16 vCPUs (AMD EPYC), summing to 6.9 h.", "r²SCAN+rVV10 relaxation, with its SCF unconverged, 5 runs (36 atoms, spin-polarised): from 5.2 min (12 k-points) to 41 min (54 k-points) on 16 vCPUs (AMD EPYC), summing to 1.8 h.", "r²SCAN+rVV10 single point, 24 runs (36 atoms, 24 k-points, light settings): from 16 s to 2.7 min (spin-polarised) on 16 vCPUs (AMD EPYC), summing to 45 min.", "r²SCAN+rVV10 single point with band energies, with its SCF unconverged, 2 runs (36 atoms, 54 k-points, spin-polarised): 7.5 min (bands at 37 k-points) and 20 min (bands at 20 k-points) on 16 vCPUs.", "r²SCAN+rVV10 single point with band energies, 2 runs (36 atoms, 54 k-points, spin-polarised): 24 min (bands at 37 k-points) and 31 min (bands at 20 k-points) on 32 vCPUs (Intel Xeon).", "r²SCAN+rVV10 single point with band energies (36 atoms, 16 k-points, bands at 16 k-points, spin-polarised): 72 min on 16 vCPUs (Intel Xeon).", "r²SCAN+rVV10 single point with band energies, stopped by an error (36 atoms, 16 k-points, bands at 16 k-points, spin-polarised): 4.8 min on 16 vCPUs (AMD EPYC).", "r²SCAN+rVV10+SOC single point with band energies, with its SCF unconverged, 2 runs (36 atoms, 16 k-points, bands at 16 k-points): 46 min to 3.4 h each on 16 vCPUs.", "r²SCAN+rVV10+SOC single point with band energies, unfinished (36 atoms, 16 k-points, bands at 16 k-points): 5.0 h on 32 vCPUs (Intel Xeon).", "Together these used 1882 vCPU-hours."]}}